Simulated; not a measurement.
{"formula": "Y2Mo3Si4", "space_group": "P2_1/c", "property": "vacancy", "of": {"defect": "Y vacancy", "charge": 0}, "method": {"name": "r²SCAN supercell, relaxed in a fixed cell", "program": "dft", "known_error": "In 25 pure metals the vacancy's energy was 0.3 eV from the measured one on average and up to 1.1 eV off; no alloy or metallic compound was checked, and of magnetic compounds only two oxides, whose O vacancies were 0.3 and 0.9 eV too high."}, "notes": ["It is in a supercell of 54 atoms that repeats every 9.7 Å.", "In the compound the chemical potential of Y is at most its element's, and wherever it is lower, the vacancy costs less by as much.", "The remaining notes are on the crystal's structure and ground state.", "A real form can lie above another if it is made at high pressure or temperature. DFT can also misrank two forms, as r²SCAN puts rutile above anatase, and hcp Co above bcc."], "caution": "The crystal's structure or ground state is in some doubt; see the notes after the results.", "structure": {"cell": {"a": 6.848, "b": 6.913, "c": 6.737, "beta": 108.86}, "sites": [["Y", "4e", 0.3088, 0.17, 0.4374], ["Mo", "2a", 0, 0, 0], ["Mo", "4e", 0.2497, 0.6624, 0.2513], ["Si", "4e", 0.0056, 0.6313, 0.8727], ["Si", "4e", 0.4094, 0.5454, 0.6307]], "relaxed_in": "r²SCAN", "starting_structure": "a calculated one from the Materials Project"}, "values": {"formation_energy_with_its_atom_put_in_its_element_eV": 3.41, "the_same_with_no_atom_moved_eV": 4.02, "element_as": "hcp Y (space group P6_3/mmc, ferromagnetic in r²SCAN, unlike the real metal; the moments lower that metal by about 40 meV per Y atom)", "change_of_net_moment_muB": 0.0}, "ground_state": {"method": "r²SCAN", "program": "dft", "energy_above_hull_meV_per_atom": 7, "magnetic_order": "none"}, "notes_on_the_results": {"notes": ["Relaxing moves the nearest atoms: 7 Si by up to 0.18 Å inwards; 4 Mo by 0.03 Å outwards on average.", "A learned potential (PET-OMat) gave DFT its first guess, and found no other low minimum by pushing the atoms around this vacancy.", "The remaining notes are on the crystal's structure and ground state.", "The crystal lies 7 meV per atom above another structure of this formula, one built by analogy with a form of Lu₂Mo₃Si₄, in space group Pnma."]}, "run_times": {"this_property": ["The learned potential PET-OMat, relaxations of a supercell with a vacancy (53 atoms, 1 defect position): 17 s on 16 vCPUs (AMD EPYC).", "r²SCAN relaxation in a fixed cell, 2 runs (3×3×3 k-mesh): 49 s (54 atoms, 4 steps) and 58 s (53 atoms, 5 steps) on 16 vCPUs (AMD EPYC).", "r²SCAN single point, 5 runs: from 33 s (53 atoms, 3×3×3 k-mesh) to 3.1 min (53 atoms, 180 k-points) on 16 vCPUs (AMD EPYC), summing to 7.8 min.", "r²SCAN single point (18 atoms, 81 k-points): 37 s on 4 vCPUs (Intel Xeon).", "Together these used 2.7 vCPU-hours.", "Its runs, timed or not, include those on the perfect crystal, but not any shared ones behind its element's energy."]}}